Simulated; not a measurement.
{"title": "Electromigration barriers: the Ta adatom on Al3Ta(101)", "crystal": {"formula": "Al3Ta", "structure": "D022", "space group": "I4/mmm (139)", "r²SCAN conventional cell's edges in Å, and its angles": [3.835, 3.835, 8.504, 90.0, 90.0, 90.0]}, "face": "An ideal cut, bare and relaxed, with no search for a reconstruction or segregation. It has Al outermost. Of this plane's 4 ideal cuts it's the lowest in r²SCAN, at the exact composition. Those cuts are all between whole layers. A face with only part of its top layer wasn't among them, and can be lower.", "method": "Plane-wave PAW DFT, in a periodic slab of 88 atoms, 8.7 Å thick, with its lowest layers held, about 15 Å of vacuum and a dipole correction, at the perfect crystal's lattice at 0 K, with no spin–orbit coupling or zero-point energy. The learned potential PET-MAD proposed the starting structures, and gives none of the values. Structures and vibrations are r²SCAN's, without spin, with 0.25 eV of Gaussian smearing and k-points about 0.26 Å⁻¹ apart. Energies are single points on an interpolated mesh that is twice as fine, extrapolated from 0.15 eV of smearing to none, each with a search for lower electronic and magnetic states at 0.41 Å⁻¹. PBEsol and RPBE take those structures, scaled to their own volumes of the crystal. The smooth cutoff's middle is 360 eV in r²SCAN and 360 eV in the others.", "lab_check": "This method missed its lab check. The main method differed from 11 measured barriers of a metal's own adatom, on faces of Al, Cu, Ir, Rh and W, by 22% on average (9 too high), and gave no value for 1 more. Our limit for passing is 20%. Vacancies, formation energies and compounds' faces are unchecked.", "our_tests": "In r²SCAN, on pure metals, larger slabs moved 47 defects' easiest barriers on average by 5% of their mean size (0.29 eV at most, and 8 by over 10%), their formation energies by 10% (0.22 eV, and 22), and 39 activation energies by 4% (0.28 eV, and 7). Denser k-points moved barriers and activation energies by under 1% on average, and δD's prefactor by up to twofold. Compounds' faces weren't tested so. A search can miss a lower form or route. ", "about": "As this defect travels it carries 1 Ta atom with it. A migration barrier is the highest saddle of the lowest route found on which the defect advances without end, over the lowest form that has the same atoms, which needn't lie on that route. How much it carries depends on its number too, so the activation energy adds its formation energy, with atoms taken from or given to the bulk. That is an effective energy at 300 °C, with the chemical potentials that the bulk's single defects set at the exact composition. δD is its number per area in equilibrium, with its vibrations' entropy, times its diffusion coefficient and an atom's volume, on a terrace with no steps or thermal expansion. Neither δD nor the activation energy is given where it forms for under 0.15 eV in this slab, since a face with so cheap a defect wouldn't stay as it was cut. Rates are from classical harmonic transition-state theory, with the forms in equilibrium with each other, and are poor for barriers under about 0.15 eV. All methods use r²SCAN's vibrations of all the free atoms, in which any mode under 0.9 THz counts as that, but for a saddle's unstable one. Diffusion is that of a walk on the listed hops. A hop with no prefactor of its own takes that of r²SCAN's limiting one, and a form with no vibrations of its own takes the entropy of r²SCAN's lowest. The walk's count of parallel paths can be threefold off. The temperatures stand for a working chip, an accelerated test and the hottest step in making its wiring, at zero pressure. The current's force isn't calculated here. Lengths are in Å, volumes in Å³, charges in e and moments in μB. Bader charges are rough, and are left out where the program found their basins unstable. In r²SCAN the Ta adatom on (101) rests at 0 K as Ta on Al's site and Al adatom, which is 0.95 eV lower, and its barrier counts from there.", "search": {"about": "The potential tried the extra atom's hops, alone and in exchange with a neighbour. The defect could have at most two further misplaced atoms or empty sites, within about 5 Å, and no deeper than 1.6 Å. That width left out its displaced neighbours. A second search, from another seed, went on from the first. It sought no saddle over 7 eV. r²SCAN screened the likely hops by single points, and refined the lowest routes by climbing-image elastic bands.", "on the potential": {"forms": 11, "elastic bands": 74}, "in r²SCAN": {"single points": 23, "relaxations": 9, "elastic bands": 13}}, "supercell": [[7.6705, -9.3292, 0.0], [7.6705, 9.3292, 0.0], [0.0, 0.0, 24.0]], "top layers of the clean face, in r²SCAN": {"Al": {"mean Bader charge": 0.1}}, "forms, with energies over each method's lowest": [{"form": 1, "energy, eV": {"r²SCAN": 0.0, "PBEsol": 0.0, "RPBE": 0.0}, "in r²SCAN": {"parts": [{"part": "Ta on Al's site", "site's depth under the top": 0.6, "neighbours": {"Al": "1 at 2.71, 3 at 2.81, 1 at 2.87, 2 at 2.92, 1 at 2.99", "Ta": "1 at 2.72, 1 at 2.83"}, "Bader charge": -0.23}, {"part": "Al adatom", "height over the top": 0.73, "straight beneath": "no atom", "neighbours": {"Al": "1 at 2.62, 1 at 2.71, 1 at 2.74, 1 at 2.76, 1 at 2.83", "Ta": "1 at 2.71"}, "Bader charge": -0.05}], "the parts' distances from each other, from an antisite's lattice site": [2.55], "structure": {"elements, in order": "Al24Ta8Al48Ta9", "positions": [[3.8353, 0.4269, 6.5], [9.5881, -6.9642, 7.374], [3.8353, 4.3032, 8.2481], [7.6705, 0.4269, 6.5], [5.7529, 2.365, 7.374], [7.6705, 4.3032, 8.2481], [9.5882, 5.0915, 6.5], [7.6705, 7.0296, 7.374], [1.9176, -0.3614, 8.2481], [9.5882, -4.2377, 6.5], [7.6705, -2.2996, 7.374], [9.5882, -0.3614, 8.2481], [11.5058, 0.4269, 6.5], [9.5881, 2.365, 7.374], [11.5058, 4.3032, 8.2481], [5.7529, -4.2377, 6.5], [3.8353, -2.2996, 7.374], [5.7529, -0.3614, 8.2481], [5.7529, 5.0915, 6.5], [11.5058, -2.2996, 7.374], [13.4234, -0.3614, 8.2481], [7.6705, -8.9023, 6.5], [5.7529, -6.9642, 7.374], [7.6705, -5.026, 8.2481], [3.8353, 1.5767, 9.1221], [7.6705, 1.5767, 9.1221], [9.5881, 6.2413, 9.1221], [9.5882, -3.0879, 9.1221], [11.5058, 1.5767, 9.1221], [5.7529, -3.0879, 9.1221], [5.7529, 6.2413, 9.1221], [7.6705, -7.7525, 9.1221], [9.5862, -5.8094, 9.9849], [1.9176, 0.7768, 10.869], [3.8627, 2.7532, 11.7217], [1.9043, 1.9443, 13.4205], [3.8345, 1.1462, 15.2415], [5.7601, 3.5174, 9.9681], [5.7599, 0.7903, 10.8867], [7.6765, 2.7393, 11.7527], [5.8136, 1.9344, 13.5177], [7.6133, 3.8705, 14.6074], [7.8073, 1.1928, 15.2189], [7.6679, 8.1911, 9.9865], [7.6838, 5.4704, 10.8665], [1.8971, -1.9076, 11.7653], [7.6564, 6.6426, 13.502], [1.9006, -0.8509, 14.533], [9.6188, 5.8547, 15.19], [7.6721, -1.145, 10.0006], [7.6675, -3.8641, 10.8961], [9.5834, -1.9331, 11.8036], [7.6745, -2.7144, 13.5562], [9.5926, -0.8499, 14.6004], [9.6441, -3.6076, 15.2604], [9.5882, 3.5185, 9.987], [9.5897, 0.7786, 10.8897], [11.5061, 2.7446, 11.7697], [9.5998, 1.9763, 13.4515], [11.4574, 3.8637, 14.5859], [11.4627, 1.1912, 15.1877], [3.8384, -1.1462, 10.0013], [3.8202, -3.8734, 10.8691], [5.7593, -1.923, 11.7814], [3.8012, -2.6835, 13.4342], [5.7646, -0.8502, 14.5623], [5.5907, -3.4363, 15.1966], [11.5018, -1.1417, 9.995], [11.5069, -3.8487, 10.8512], [13.4246, -1.9067, 11.7652], [11.5256, -2.7245, 13.5126], [13.4279, -0.8168, 14.5697], [5.7562, 5.864, 15.2502], [5.7474, -5.8045, 9.985], [13.4172, 0.7904, 10.8845], [7.6546, -6.5864, 11.7531], [13.4053, 1.9622, 13.498], [7.5035, -5.3753, 14.4817], [7.6519, -8.1767, 15.2079], [1.8382, 3.0405, 15.8997], [7.6698, -9.2956, 12.6424], [3.8349, 0.04, 12.6707], [5.7736, 4.6906, 12.5758], [5.7105, -4.6436, 12.6298], [7.6641, 0.0127, 12.6798], [9.5672, 4.6764, 12.6425], [9.6144, -4.6722, 12.6334], [11.5076, -0.0111, 12.6615], [3.9739, 3.8429, 14.4344]]}}}, {"form": 2, "energy, eV": {"PBEsol": 0.22, "RPBE": 0.12}, "in r²SCAN": {"parts": [{"part": "Al vacancy", "site's depth under the top": 0.0}, {"part": "Ta on Al's site", "site's depth under the top": 0.6}, {"part": "Al adatom", "height over the top": 0.76, "straight beneath": "no atom", "neighbours": {"Al": "1 at 2.59, 3 at 2.72", "Ta": "1 at 2.71"}}, {"part": "Al adatom", "height over the top": 0.76, "straight beneath": "no atom", "neighbours": {"Al": "1 at 2.59, 3 at 2.72", "Ta": "1 at 2.71"}}], "the parts' distances from each other, from an antisite's lattice site": [2.74, 2.97, 2.97, 2.65, 2.65, 4.27]}}, {"form": 3, "energy, eV": {"r²SCAN": 0.43, "PBEsol": 0.43, "RPBE": 0.38}, "in r²SCAN": {"parts": [{"part": "Ta on Al's site", "site's depth under the top": 0.6}, {"part": "Al adatom", "height over the top": 0.72, "straight beneath": "Al, 5.9 down", "neighbours": {"Al": "2 at 2.62, 1 at 2.73, 1 at 2.76, 1 at 2.81, 1 at 2.83"}}], "the parts' distances from each other, from an antisite's lattice site": [5.64]}}, {"form": 4, "energy, eV": {"r²SCAN": 0.58, "PBEsol": 0.56, "RPBE": 0.52}, "in r²SCAN": {"parts": [{"part": "Ta on Al's site", "site's depth under the top": 0.6}, {"part": "Al adatom", "height over the top": 0.74, "straight beneath": "Al, 5.9 down", "neighbours": {"Al": "2 at 2.59, 1 at 2.69, 3 at 2.82"}}], "the parts' distances from each other, from an antisite's lattice site": [4.24]}}, {"form": 5, "energy, eV": {"r²SCAN": 0.95, "PBEsol": 0.98, "RPBE": 0.82}, "in r²SCAN": {"parts": [{"part": "Ta adatom", "height over the top": 0.74, "straight beneath": "no atom", "neighbours": {"Al": "2 at 2.62, 2 at 2.69, 1 at 2.70, 1 at 2.73"}}]}}, {"form": 6, "energy, eV": {"r²SCAN": 0.99, "PBEsol": 1.04, "RPBE": 0.88}, "in r²SCAN": {"parts": [{"part": "Al vacancy", "site's depth under the top": 0.0}, {"part": "Ta on Al's site", "site's depth under the top": 0.6}, {"part": "Al adatom", "height over the top": 0.94, "straight beneath": "Al, 8.7 down", "neighbours": {"Al": "1 at 2.63, 1 at 2.68, 1 at 2.70, 1 at 2.79", "Ta": "1 at 2.74"}}, {"part": "Al adatom", "height over the top": 0.75, "straight beneath": "Al, 5.9 down", "neighbours": {"Al": "1 at 2.57, 1 at 2.58, 1 at 2.73, 1 at 2.75, 1 at 2.80"}}], "the parts' distances from each other, from an antisite's lattice site": [2.84, 3.28, 2.87, 2.73, 4.22, 5.49]}}, {"form": 7, "energy, eV": {"r²SCAN": 1.15, "PBEsol": 1.14, "RPBE": 1.01}, "in r²SCAN": {"parts": [{"part": "Ta on Al's site", "site's depth under the top": 0.0}, {"part": "Al adatom", "height over the top": 0.74, "straight beneath": "Al, 5.9 down", "neighbours": {"Al": "1 at 2.58, 1 at 2.61, 1 at 2.71, 1 at 2.73, 1 at 2.80", "Ta": "1 at 2.85"}}], "the parts' distances from each other, from an antisite's lattice site": [2.83]}}, {"form": 8, "energy, eV": {"r²SCAN": 1.16, "PBEsol": 1.17, "RPBE": 0.97}, "in r²SCAN": {"parts": [{"part": "Al vacancy", "site's depth under the top": 0.0}, {"part": "Ta on Al's site", "site's depth under the top": 0.0}, {"part": "Al adatom", "height over the top": 0.63, "straight beneath": "Al, 5.8 down", "neighbours": {"Al": "1 at 2.62, 1 at 2.64, 2 at 2.72, 1 at 2.75", "Ta": "1 at 2.71"}}, {"part": "Al adatom", "height over the top": 0.75, "straight beneath": "Al, 5.9 down", "neighbours": {"Al": "2 at 2.59, 1 at 2.70, 1 at 2.75", "Ta": "1 at 2.85"}}], "the parts' distances from each other, from an antisite's lattice site": [3.84, 4.73, 2.87, 2.84, 2.83, 5.08]}}, {"form": 9, "energy, eV": {"r²SCAN": 1.88, "PBEsol": 1.86, "RPBE": 1.68}, "in r²SCAN": {"parts": [{"part": "Ta on Al's site", "site's depth under the top": 0.0}, {"part": "Al adatom", "height over the top": 0.3, "straight beneath": "no atom", "neighbours": {"Al": "2 at 2.61, 1 at 2.71, 1 at 2.87, 1 at 2.96", "Ta": "1 at 2.79, 1 at 3.16"}}], "dumbbell": "Al and Al share Al's site, 2.87 Å apart.", "the parts' distances from each other, from an antisite's lattice site": [2.62], "other atoms far off any site, with that distance": [["Al", 1.77]]}}], "hops, with energies likewise": [{"hop": 1, "from form": 1, "to form": 2, "moves": ["Al goes 2.99 Å, from Al's site to off the sites"], "saddle, eV": {"r²SCAN": 0.57, "PBEsol": 0.57, "RPBE": 0.49}}, {"hop": 2, "from form": 1, "to form": 1, "moves": ["Al goes 2.83 Å, from Al's site to off the sites", "Al goes 2.83 Å, from off the sites to Al's site"], "saddle, eV": {"r²SCAN": 0.71, "PBEsol": 0.72, "RPBE": 0.63}}, {"hop": 3, "from form": 3, "to form": 4, "moves": ["Al goes 2.46 Å, from off the sites to Al's site", "Al goes 2.46 Å, from Al's site to off the sites"], "saddle, eV": {"r²SCAN": 1.45, "PBEsol": 1.38, "RPBE": 1.29}}, {"hop": 4, "from form": 4, "to form": 6, "moves": ["Al goes 3.2 Å, from Al's site to off the sites"], "saddle, eV": {"r²SCAN": 1.43, "PBEsol": 1.34, "RPBE": 1.23}}, {"hop": 5, "from form": 1, "to form": 3, "moves": ["Al goes 2.92 Å, from Al's site to off the sites", "Al goes 2.86 Å, from off the sites to Al's site"], "saddle, eV": {"r²SCAN": 1.55, "PBEsol": 1.39, "RPBE": 1.3}}, {"hop": 6, "from form": 5, "to form": 1, "moves": ["Al goes 2.52 Å, from Al's site to off the sites", "Ta goes 2.44 Å, from off the sites to Al's site"], "saddle, eV": {"r²SCAN": 1.59, "PBEsol": 1.52, "RPBE": 1.35}, "r²SCAN Vineyard prefactor from form 1, THz": 4.9}, {"hop": 7, "from form": 7, "to form": 8, "moves": ["Al goes 2.41 Å, from Al's site to off the sites", "Al goes 2.37 Å, from Al's site to Al's site"], "saddle, eV": {"r²SCAN": 1.83, "PBEsol": 1.75, "RPBE": 1.55}}, {"hop": 8, "from form": 7, "to form": 9, "moves": ["Al goes 1.75 Å, from Al's site to off the sites"], "saddle, eV": {"r²SCAN": 1.88, "PBEsol": 1.85, "RPBE": 1.67}}, {"hop": 9, "from form": 6, "to form": 8, "moves": ["Ta goes 2.76 Å, from Al's site to Al's site", "Al goes 2.45 Å, from Al's site to Al's site"], "saddle, eV": {"r²SCAN": 2.15, "PBEsol": 2.18, "RPBE": 1.95}}, {"hop": 10, "from form": 9, "to form": 2, "moves": ["Ta goes 2.91 Å, from Al's site to Al's site"], "saddle, eV": {"r²SCAN": 2.42, "PBEsol": 2.43, "RPBE": 2.18}, "r²SCAN Vineyard prefactor from form 1, THz": 4.6}], "directions": {"along [010]": {"the hops in one period of r²SCAN's route, each in some orientation and sense": [6, 2, 6], "limiting hop": {"r²SCAN": 6, "PBEsol": 6, "RPBE": 6}, "migration barrier, eV": {"r²SCAN": 1.59, "PBEsol": 1.52, "RPBE": 1.35, "spread": "0.24 eV, or 16% of their mean size"}, "each method's limiting saddle over the plain Ta adatom on (101), eV": {"r²SCAN": 0.64, "PBEsol": 0.54, "RPBE": 0.53}, "activation energy, with its formation, eV": {"r²SCAN": 1.77, "PBEsol": 1.77, "RPBE": 1.5, "spread": "0.27 eV, or 16% of their mean size"}, "rates": {"r²SCAN unstable mode, i THz": 2.0, "r²SCAN Vineyard prefactor from form 1, in the fixed cell, THz": 4.9, "log10 of the passages over one such saddle each way, per second, over the number of defects in the lowest form": {"100 °C": {"r²SCAN": -8.8, "PBEsol": -7.8, "RPBE": -5.6, "spread": 3.2}, "300 °C": {"r²SCAN": -1.3, "PBEsol": -0.7, "RPBE": 0.8, "spread": 2.1}, "400 °C": {"r²SCAN": 0.8, "PBEsol": 1.3, "RPBE": 2.6, "spread": 1.8}}}, "log10 of the defect's own diffusion coefficient at 300 °C, in cm²/s": {"r²SCAN": -16.8, "PBEsol": -16.1, "RPBE": -14.6}, "log10 of δD, in cm³/s": {"100 °C": {"r²SCAN": -34.8, "PBEsol": -34.8, "RPBE": -31.2, "spread": 3.6}, "300 °C": {"r²SCAN": -26.5, "PBEsol": -26.4, "RPBE": -24.1, "spread": 2.4}, "400 °C": {"r²SCAN": -24.2, "PBEsol": -24.1, "RPBE": -22.1, "spread": 2.1}}, "limiting saddle, in r²SCAN": {"moving atoms": [{"element": "Al", "off the straight line": 0.32, "neighbours": {"Al": "1 at 2.59, 1 at 2.67, 2 at 2.84, 1 at 3.17", "Ta": "1 at 2.67, 1 at 2.72"}}, {"element": "Ta", "off the straight line": 0.39, "neighbours": {"Al": "1 at 2.62, 1 at 2.63, 2 at 2.68, 1 at 2.79, 1 at 2.96", "Ta": "1 at 2.74"}}], "structure": {"elements, in order": "Al24Ta8Al48Ta9", "positions": [[3.8353, 0.4269, 6.5], [9.5882, -6.9642, 7.374], [3.8353, 4.3032, 8.2481], [7.6705, 0.4269, 6.5], [5.7529, 2.365, 7.374], [7.6705, 4.3032, 8.2481], [9.5882, 5.0915, 6.5], [7.6705, 7.0296, 7.374], [1.9176, -0.3614, 8.2481], [9.5882, -4.2377, 6.5], [7.6705, -2.2996, 7.374], [9.5882, -0.3614, 8.2481], [11.5058, 0.4269, 6.5], [9.5882, 2.365, 7.374], [11.5058, 4.3032, 8.2481], [5.7529, -4.2377, 6.5], [3.8353, -2.2996, 7.374], [5.7529, -0.3614, 8.2481], [5.7529, 5.0915, 6.5], [11.5058, -2.2996, 7.374], [13.4234, -0.3614, 8.2481], [7.6705, -8.9023, 6.5], [5.7529, -6.9642, 7.374], [7.6705, -5.026, 8.2481], [3.8353, 1.5767, 9.1221], [7.6705, 1.5767, 9.1221], [9.5882, 6.2413, 9.1221], [9.5882, -3.0879, 9.1221], [11.5058, 1.5767, 9.1221], [5.7529, -3.0879, 9.1221], [5.7529, 6.2413, 9.1221], [7.6705, -7.7525, 9.1221], [9.591, -5.8165, 9.9958], [1.9208, 0.7639, 10.8349], [3.8732, 2.7528, 11.7583], [1.8723, 1.9354, 13.2793], [4.087, 4.0496, 14.6441], [3.5226, 1.374, 15.1459], [5.7634, 3.5243, 9.9932], [5.7679, 0.7892, 10.8988], [7.6636, 2.7427, 11.8152], [5.7313, 1.9749, 13.5508], [7.6985, 3.9409, 14.6213], [7.7544, 1.2813, 15.1668], [7.6692, 8.1816, 9.9642], [7.6767, 5.4535, 10.8739], [1.9012, -1.9052, 11.7337], [7.6953, 6.6514, 13.4783], [1.9092, -0.866, 14.4793], [9.6778, 5.8774, 15.2098], [7.6783, -1.1465, 10.0096], [7.6879, -3.8631, 10.9469], [9.5613, -1.9253, 11.8469], [7.6358, -2.7963, 13.6659], [9.6804, -0.7129, 14.5736], [9.9808, -3.2107, 15.455], [9.5713, 3.5162, 9.9888], [9.5716, 0.7865, 10.8856], [11.4974, 2.7602, 11.7205], [9.6445, 1.9837, 13.4703], [11.4808, 3.8644, 14.5661], [11.5466, 1.2015, 15.1908], [3.8521, -1.1422, 9.9953], [3.823, -3.8725, 10.8524], [5.7848, -1.9202, 11.7873], [3.8121, -2.6688, 13.3903], [5.71, -0.8033, 14.5292], [5.3179, -3.2868, 15.4321], [11.4881, -1.1535, 10.0], [11.4864, -3.8659, 10.9153], [13.4469, -1.9088, 11.7434], [11.5783, -2.6121, 13.4543], [13.4417, -0.7281, 14.5322], [5.8247, 6.012, 15.2265], [5.7491, -5.7975, 9.9697], [13.422, 0.7804, 10.8303], [7.625, -6.5581, 11.7259], [13.3917, 1.9334, 13.3757], [6.6191, -5.4812, 15.0123], [7.7793, -8.0764, 15.1088], [7.6583, -9.294, 12.6024], [3.8267, 0.0492, 12.646], [5.7881, 4.7054, 12.6459], [5.6829, -4.6216, 12.6025], [7.6769, 0.0016, 12.7141], [9.5952, 4.684, 12.6405], [9.6202, -4.6762, 12.8406], [11.5275, 0.043, 12.5879], [1.5901, 3.6063, 15.3511]]}}}, "across [010]": {"the hops in one period of r²SCAN's route, each in some orientation and sense": [10, 1, 5, 3, 4, 9, 7, 8], "limiting hop": {"r²SCAN": 10, "PBEsol": 10, "RPBE": 10}, "migration barrier, eV": {"r²SCAN": 2.42, "PBEsol": 2.43, "RPBE": 2.18, "spread": "0.24 eV, or 10% of their mean size"}, "each method's limiting saddle over the plain Ta adatom on (101), eV": {"r²SCAN": 1.47, "PBEsol": 1.45, "RPBE": 1.36}, "activation energy, with its formation, eV": {"r²SCAN": 2.6, "PBEsol": 2.68, "RPBE": 2.34, "spread": "0.34 eV, or 13% of their mean size"}, "rates": {"r²SCAN unstable mode, i THz": 1.2, "r²SCAN Vineyard prefactor from form 1, in the fixed cell, THz": 4.6, "log10 of the passages over one such saddle each way, per second, over the number of defects in the lowest form": {"100 °C": {"r²SCAN": -20.0, "PBEsol": -20.1, "RPBE": -16.8, "spread": 3.3}, "300 °C": {"r²SCAN": -8.6, "PBEsol": -8.7, "RPBE": -6.5, "spread": 2.2}, "400 °C": {"r²SCAN": -5.5, "PBEsol": -5.5, "RPBE": -3.7, "spread": 1.8}}}, "log10 of the defect's own diffusion coefficient at 300 °C, in cm²/s": {"r²SCAN": -23.6, "PBEsol": -23.6, "RPBE": -21.5}, "log10 of δD, in cm³/s": {"100 °C": {"r²SCAN": -45.6, "PBEsol": -46.6, "RPBE": -42.0, "spread": 4.6}, "300 °C": {"r²SCAN": -33.3, "PBEsol": -34.0, "RPBE": -31.0, "spread": 3.0}, "400 °C": {"r²SCAN": -29.9, "PBEsol": -30.5, "RPBE": -27.9, "spread": 2.6}}, "limiting saddle, in r²SCAN": {"moving atoms": [{"element": "Ta", "off the straight line": 0.19, "neighbours": {"Al": "2 at 2.58, 2 at 2.68, 1 at 2.97, 2 at 3.22", "Ta": "1 at 2.74"}}], "structure": {"elements, in order": "Al24Ta8Al48Ta9", "positions": [[3.8353, 0.4269, 6.5], [9.5882, -6.9642, 7.374], [3.8353, 4.3032, 8.2481], [7.6705, 0.4269, 6.5], [5.7529, 2.365, 7.374], [7.6705, 4.3032, 8.2481], [9.5882, 5.0915, 6.5], [7.6705, 7.0296, 7.374], [1.9176, -0.3614, 8.2481], [9.5882, -4.2377, 6.5], [7.6705, -2.2996, 7.374], [9.5882, -0.3614, 8.2481], [11.5058, 0.4269, 6.5], [9.5882, 2.365, 7.374], [11.5058, 4.3032, 8.2481], [5.7529, -4.2377, 6.5], [3.8353, -2.2996, 7.374], [5.7529, -0.3614, 8.2481], [5.7529, 5.0915, 6.5], [11.5058, -2.2996, 7.374], [13.4234, -0.3614, 8.2481], [7.6705, -8.9023, 6.5], [5.7529, -6.9642, 7.374], [7.6705, -5.026, 8.2481], [3.8353, 1.5767, 9.1221], [7.6705, 1.5767, 9.1221], [9.5882, 6.2413, 9.1221], [9.5882, -3.0879, 9.1221], [11.5058, 1.5767, 9.1221], [5.7529, -3.0879, 9.1221], [5.7529, 6.2413, 9.1221], [7.6705, -7.7525, 9.1221], [9.5909, -5.8046, 10.0237], [1.8867, 0.7686, 10.8451], [3.8352, 2.7765, 11.8837], [1.6596, 1.9699, 13.3479], [1.738, 3.1964, 15.8069], [5.7501, 3.5245, 10.0237], [5.7838, 0.7686, 10.8451], [7.7507, 2.778, 11.69], [6.0109, 1.9698, 13.3479], [7.9694, 3.9939, 14.498], [7.7677, 1.1802, 15.2396], [7.6486, 8.1791, 9.9868], [7.6757, 5.4676, 10.8805], [1.8888, -1.8968, 11.7572], [7.7256, 6.6527, 13.5066], [1.998, -0.7149, 14.5361], [9.766, 5.9753, 15.2009], [7.6925, -1.1501, 9.9869], [7.6653, -3.8616, 10.8805], [9.5972, -1.9543, 11.8083], [7.6153, -2.6765, 13.5065], [9.6165, -0.8081, 14.6349], [9.47, -3.5082, 15.2257], [9.6135, 3.5275, 9.9584], [9.608, 0.7712, 10.8765], [11.5058, 2.7482, 11.7366], [9.6274, 1.9743, 13.4556], [11.5058, 3.8909, 14.5861], [11.5058, 1.2181, 15.2104], [3.8352, -1.1354, 9.979], [3.8353, -3.8406, 10.8415], [5.7816, -1.8968, 11.7572], [3.8352, -2.6236, 13.39], [5.6725, -0.7149, 14.5361], [5.575, -3.3538, 15.2009], [11.5058, -1.1627, 10.0085], [11.5058, -3.8896, 10.9333], [13.4144, -1.9543, 11.8082], [11.5058, -2.7571, 13.5813], [13.395, -0.8081, 14.6349], [5.8709, 5.8209, 15.2258], [5.7276, -5.8017, 9.9584], [13.4036, 0.7712, 10.8765], [7.5904, -6.5511, 11.69], [13.3842, 1.9743, 13.4556], [7.3715, -5.3353, 14.498], [7.5735, -8.149, 15.2397], [5.9326, 3.1962, 15.807], [7.6282, -9.3185, 12.6395], [3.8352, 0.1232, 12.6628], [5.8086, 4.6547, 12.6943], [5.6899, -4.6153, 12.5865], [7.7128, 0.0107, 12.6395], [9.6511, 4.7139, 12.5865], [9.5324, -4.6744, 12.6943], [11.5058, -0.0156, 12.6783], [3.8352, 1.9203, 14.7255]]}}}}, "for reference, copper's adatom on (111), calculated alike": {"migration barrier, eV": {"r²SCAN": 0.05, "PBEsol": 0.05, "RPBE": 0.05}, "activation energy, with its formation, eV": {"r²SCAN": 0.94, "PBEsol": 0.99, "RPBE": 0.75}}, "doubts": ["Some of these results are doubtful; see the notes after them."], "notes_on_the_results": {"doubts": ["In r²SCAN the Al adatom on (101) forms for under 0.15 eV, so in equilibrium this face wouldn't stay as it was cut."]}, "run_times": ["r²SCAN relaxation of the crystal, and its stresses in each functional, in the DFT code (4 atoms): 84 s on 16 vCPUs (AMD EPYC).", "r²SCAN relaxation of the clean face in the DFT code (11 atoms): 13 s on 16 vCPUs (AMD EPYC).", "r²SCAN relaxation, 10 runs (88 to 89 atoms): 8 to 13 s each on one H100.", "r²SCAN single point, with a search for lower electronic states, in the DFT code, 20 runs (88 to 89 atoms): 18 to 35 s each on one H100.", "PBEsol single point, with a search for lower electronic states, in the DFT code, 20 runs (88 to 89 atoms): 13 to 20 s each on one H100.", "RPBE single point, with a search for lower electronic states, in the DFT code, 20 runs (88 to 89 atoms): 13 to 29 s each on one H100.", "r²SCAN vibrations in the DFT code (88 atoms): 37 s on one H100.", "search for forms and paths on a learned potential, 2 runs (89 atoms): 941 to 1,253 s each on 16 vCPUs (AMD EPYC).", "r²SCAN single points on proposed structures in the DFT code, 4 runs (89 atoms): 13 to 18 s each on one H100.", "r²SCAN climbing-image elastic band in the DFT code, 13 runs (89 atoms): 20 to 35 s each on one H100.", "r²SCAN vibrations, for some of the atoms, in the DFT code, 11 runs (89 atoms): 61 to 85 s each on one H100."]}